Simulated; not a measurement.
{"formula": "Ga2S3", "space_group": "P6_1", "property": "Seebeck coefficient against doping and temperature", "of": {"carriers": "electrons"}, "method": {"name": "Boltzmann equation at a constant relaxation time, on r²SCAN's bands with spin–orbit coupling", "program": "The DFT code and BoltzTraP2 26.3.1", "known_error": "In our only tests with gaps over 1 eV in r²SCAN, on three oxides and TiCoSb, whose gaps reach 2.2 eV, it fell short of all 14 measured coefficients, typically by a third. Our checks add no k-points between the lines that a note describes, so a value can occasionally be off by several times what they show, above all where many bands cross near an edge, as in a supercell."}, "notes": ["Each mass is that of one parabolic band with as many electrons and the same conductivity or Seebeck coefficient.", "The values without an axis are for grains of all orientations side by side.", "While one sign of carrier conducts, the coefficient depends on how the relaxation time changes with energy, and not on its length. The second set of values has scattering in proportion to the density of states, which in doped crystals missed measurements by more, nearly always falling short, and sometimes had the wrong sign.", "Doping only moves the Fermi level in the static crystal's bands, which is crude at 10²¹ per cm³. Phonon drag and polarons are left out, and whether the crystal can be so doped or so heated isn't calculated.", "The remaining notes are on the crystal's structure and ground state.", "The gap in r²SCAN is typically 20 to 30% too narrow, by our tests."], "structure": {"cell": {"a": 6.477, "c": 18.14}, "sites": [["Ga", "6a", 0.0055, 0.3316, 0], ["Ga", "6a", 0.0183, 0.364, 0.6636], ["S", "6a", 0.0014, 0.3457, 0.872], ["S", "6a", 0.0149, 0.3337, 0.5363], ["S", "6a", 0.0138, 0.6744, 0.7113]], "relaxed_in": "r²SCAN", "starting_structure": "a calculated one from the Materials Cloud three-dimensional crystals database, as copied in the data set Massive Atomic Diversity"}, "values": {"net_doping_per_cm3": [1e+18, 1e+19, 1e+20, 1e+21], "seebeck_coefficient_microvolt_per_K": {"300 K": [-337, -155, null, -43], "600 K": [-433, -242, -103, -75], "900 K": [-513, -320, -167, -100]}, "seebeck_coefficient_with_scattering_by_density_of_states_microvolt_per_K": {"300 K": [-288, -112, null, 3], "600 K": [-373, -183, -32, 50], "900 K": [-430, -236, -65, 52]}, "seebeck_coefficient_by_axis_microvolt_per_K": {"a": {"300 K": [-336, -154, -43, -35], "600 K": [-430, -238, -95, -66], "900 K": [-504, -310, -155, -98]}, "c": {"300 K": [-338, -157, null, -50], "600 K": [-437, -247, null, null], "900 K": [-523, -331, -181, null]}}, "conductivity_over_relaxation_time_1e18_per_ohm_m_s": {"300 K": [0.092, 0.89, 7.2, 37], "600 K": [0.083, 0.81, 6.6, 33], "900 K": [0.069, 0.68, 5.6, 29]}, "conductivity_over_relaxation_time_by_axis_1e18_per_ohm_m_s": {"a": {"300 K": [0.079, 0.76, 5.9, 24], "600 K": [0.07, 0.68, 5.3, 22], "900 K": [0.057, 0.55, 4.4, 20]}, "c": {"300 K": [0.12, 1.2, 9.8, 62], "600 K": [0.11, 1.1, 9.2, null], "900 K": [0.095, 0.93, 8.0, null]}}, "fermi_level_above_the_conduction_band_bottom_eV": {"300 K": [-0.03, 0.04, 0.23, 0.49], "600 K": [-0.13, 0.0, 0.2, 0.47], "900 K": [-0.26, -0.07, 0.15, 0.44]}, "conductivity_mass_in_electron_masses": {"300 K": [0.31, 0.32, 0.39, 0.77], "600 K": [0.34, 0.35, 0.42, 0.85], "900 K": [0.41, 0.42, 0.51, 0.97]}, "seebeck_mass_in_electron_masses": {"300 K": [0.29, 0.3, null, 1.5], "600 K": [0.31, 0.32, 0.4, 1.3], "900 K": [0.39, 0.4, 0.51, 1.2]}, "highest_power_factor_over_relaxation_time_1e10_W_per_m_K2_s": {"300 K": null, "600 K": 19, "900 K": 29}, "doping_at_that_power_factor_per_cm3": {"300 K": null, "600 K": 8e+20, "900 K": 9e+20}, "seebeck_coefficient_at_that_power_factor_microvolt_per_K": {"300 K": null, "600 K": -81, "900 K": -104}, "with_a_coefficient_of_at_least_100_microvolt_per_K": {"highest_power_factor_over_relaxation_time_1e10_W_per_m_K2_s": {"300 K": null, "600 K": null}, "doping_at_that_power_factor_per_cm3": {"300 K": null, "600 K": null}, "seebeck_coefficient_at_that_power_factor_microvolt_per_K": {"300 K": null, "600 K": null}}, "gap_of_these_bands_eV": 2.31}, "ground_state": {"method": "r²SCAN", "program": "dft", "energy_above_hull_meV_per_atom": 0, "magnetic_order": "none"}, "notes_on_the_results": {"notes": ["The bands have a gap of 2.31 eV, against a gap of 2.31 eV without spin–orbit coupling.", "The sums count the calculated bands' states within 1.2 eV of the band edges, with BoltzTraP2's limit on the Fermi function's argument (fd._FD_XMAX) set to 60. For the second set, our script finds the mean squared velocity at each energy in bins of 0.005 meV, on up to eight randomly shifted k-meshes.", "BoltzTraP2 interpolated the bands from 612 k-points that symmetry leaves distinct, and misses further points near the edges by about 1 meV. The crystal's lattice planes lie up to 18.1 Å apart, so each k-point near a band edge was put on a line of 16 across the zone, at right angles to those planes. As a check, the sums were repeated with lines of half as many, and with a Fourier series that is smoother from one line to the next, each time with other random shifts. That changes the given tables of Seebeck coefficients and conductivities by 5% or less, with a coefficient's size taken as at least 86 μV/K and at most 500. Any that it changes by over 5%, or doesn't give, is null, as is an axis's coefficient wherever its conductivity is. So is any mass or power factor that rests on one, or itself changes by over 10%, or whose best doping isn't settled.", "The highest power factor is sought among the dopings of 10¹⁷ to 10²¹ per cm³ that give the coefficient the carriers' own sign, and leave the Fermi level within 0.5 eV of the gap. At 600 K its coefficient is under 100 μV/K in size, so the carriers' own conduction of heat would leave a poor thermoelectric."]}, "run_times": {"this_property": ["r²SCAN+SOC single point with band energies, 3 runs (30 atoms, 32 k-points): from 54 s (bands at 16 k-points) to 3.9 min (bands at 110 k-points) on 16 vCPUs (AMD EPYC), summing to 7.9 min.", "r²SCAN+SOC single point with band energies, 3 runs (30 atoms, 32 k-points, bands at 144 k-points): 8.3 to 15 min each on 16 vCPUs (Intel Xeon), summing to 32 min.", "BoltzTraP2, band interpolation and Boltzmann transport, 3 runs (30 atoms, 46 bands): from 29 s (340 irreducible k-points) to 55 s (612 irreducible k-points) on 4 vCPUs (AMD EPYC), summing to 2.3 min.", "Together these used 11 vCPU-hours."]}}